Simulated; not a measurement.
{"formula": "C14H10ClN3O4", "space_group": "P-1", "property": "refractive index and optical absorption", "method": {"name": "r²SCAN+rVV10 by independent particles, moved to HSE06's gap, without excitons, local fields, phonons or spin–orbit coupling", "program": "dft", "known_error": "In our tests on three crystals of molecules or rare-gas atoms the refractive index was 6 to 9% too high, partly because their relaxed cells are denser than the measured ones."}, "notes": ["Local fields, which are strong in a molecule or a molecular ion, would lower the index most along its bonds, and can halve the birefringence, though they hardly changed a carbonate's.", "The onsets rest on HSE06's gap, which is too narrow in such crystals, and leave out excitons, which lower a real edge and so take back much of that error, or reverse it. In our two tests, that gap lay 0.3 and 0.4 eV above the measured edge of absorption.", "Coordinates of k are in the reciprocal axes of the conventional cell."], "caution": "The crystal's structure or ground state is in some doubt; see the notes after the results.", "values": {"refractive_index_at_long_wavelengths": 1.88, "electronic_permittivity": 3.52, "refractive_index_at_589_nm": 1.99, "refractive_index_at_589_nm_by_polarisation": {"at 34° from b": 1.56, "at 50° from a": 2.0, "at 43° from c": 2.34}, "birefringence_at_long_wavelengths": 0.593, "birefringence_at_589_nm": 0.777, "abbe_number": null, "onset_of_direct_absorption_at_1_per_μm_eV": 2.3, "onset_above_band_gap_eV": 0.02, "onset_of_direct_absorption_at_10_per_μm_eV": 3.84, "direct_absorption_at_589_nm_per_μm": 0, "efficiency_of_an_ideal_solar_cell_0.5_μm_thick_by_direct_absorption_percent": 12.5}, "structure": {"cell": {"a": 7.058, "b": 8.017, "c": 11.879, "alpha": 90, "beta": 105.76, "gamma": 102.38}, "sites": [["C", "2i", 0.0074, 0.2516, 0.0061], ["C", "2i", 0.0034, 0.3558, 0.1956], ["C", "2i", 0.0973, 0.2812, 0.1267], ["C", "2i", 0.1455, 0.8458, 0.5661], ["C", "2i", 0.1788, 0.5992, 0.8552], ["C", "2i", 0.1747, 0.6998, 0.044], ["C", "2i", 0.1948, 0.0227, 0.7462], ["C", "2i", 0.214, 0.7591, 0.4901], ["C", "2i", 0.2562, 0.1134, 0.9556], ["C", "2i", 0.2677, 0.6258, 0.9753], ["C", "2i", 0.2808, 0.9369, 0.6667], ["C", "2i", 0.4198, 0.7664, 0.5164], ["C", "2i", 0.4417, 0.1416, 0.3858], ["C", "2i", 0.4874, 0.9446, 0.6894], ["H", "2i", -0.014, 0.8418, 0.5482], ["H", "2i", 0.0146, 0.1661, 0.8414], ["H", "2i", 0.0745, 0.3807, 0.2888], ["H", "2i", 0.1105, 0.6878, 0.4123], ["H", "2i", 0.2411, 0.2499, 0.166], ["H", "2i", 0.2417, 0.7162, 0.1381], ["H", "2i", 0.2817, 0.1335, 0.3702], ["H", "2i", 0.4076, 0.5876, 0.0157], ["H", "2i", 0.4287, 0.9923, 0.8892], ["H", "2i", 0.4052, -0.018, 0.2349], ["O", "2i", 0.032, 0.064, 0.7092], ["O", "2i", 0.3343, 0.349, 0.5275], ["O", "2i", 0.3651, 0.1093, 0.0554], ["O", "2i", 0.3863, 0.6371, 0.3364], ["N", "2i", 0.0894, 0.1784, 0.9287], ["N", "2i", 0.3064, 0.0476, 0.8612], ["N", "2i", 0.4955, 0.6784, 0.4362], ["Cl", "2i", 0.2957, 0.5067, 0.7684]], "relaxed_in": "r²SCAN+rVV10", "starting_structure": "a measured one from the Crystallography Open Database"}, "ground_state": {"method": "r²SCAN+rVV10", "program": "dft", "energy_above_hull_meV_per_atom": 328, "magnetic_order": "none"}, "notes_on_the_results": {"notes": ["Every transition is moved up by 0.75 eV, which makes the least direct gap 2.29 eV, as in HSE06. That is also its band gap.", "The transition across r²SCAN+rVV10's least direct gap, at the zone-boundary point k = (0.5, 0, 0), is forbidden or nearly so: its Kane energy 2|p|²/m is under 0.01 eV. The first transition at that point whose mean Kane energy is 1 eV or more lies 2.72 eV higher.", "Some polarisation reaches 1 per μm at 2.29 eV, and each has done so by 3.41 eV. But they don't all reach it at once until 3.84 eV.", "Up to 9 eV, the mean ε₂, smoothed by 0.1 eV, has peaks of 0.83 at 2.7 eV, 3.3 at 4.1 eV, 3.4 at 5.2 eV and 5.3 at 6.1 eV.", "The mean index rises by 0.1526 from 656 to 486 nm, for an Abbe number of 6.5, which doesn't count, since the crystal absorbs at or near those wavelengths.", "Sunlight (AM1.5G) offers 9.2 mA/cm² above the band gap of 2.29 eV, of which a film 500 nm thick on a mirror, with no reflection at its front, absorbs 6.9. With only the radiative loss of a perfect absorber with that gap, a film's efficiency would be 12.5%.", "The remaining notes are on the crystal's structure and ground state.", "Its volume ends 7% smaller than in the measured structure from which it began. The calculation leaves out thermal and zero-point expansion.", "In our tests on crystals of molecules, so narrow a gap in r²SCAN+rVV10 was typically 25 to 40% narrower than HSE06's, which may itself be too narrow."]}, "run_times": {"this_property": ["HSE06 single point with band energies (64 atoms, 18 k-points, bands at 7 k-points): 42 s on 32 vCPUs (Intel Xeon).", "r²SCAN+rVV10 single point with independent-particle optics (64 atoms, 32 k-points, 266 bands, k·p interpolation between the k-points): 47 s on 16 vCPUs (AMD EPYC).", "r²SCAN+rVV10 single point with independent-particle optics (64 atoms, 32 k-points, 1 k-point for the optics, 83 empty bands): 59 s on 16 vCPUs (Intel Xeon).", "Together these used 51 vCPU-minutes."]}}